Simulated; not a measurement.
{"formula": "Mg3VBr8", "space_group": "R-3m", "property": "magnetic ground state among collinear orders", "method": {"name": "r²SCAN+U+rVV10 (U = 1 eV on V)", "program": "dft", "known_error": "On oxides and halides with a U in our tests, it told rightly whether a magnet has a net moment or is an antiferromagnet in 158 of 184, missed measured ordered moments by 0.3 μB on average, and gave an order to 10 of 11 that really have none. Its competing phases and elements may have used any of our builds. Put on one zero, their energies agreed within 0.13 meV per atom in nine of ten, but about one magnetic run in fifty ended in another state."}, "notes": ["The moments are spins alone, and a site's is that within a sphere whose radius is about 0.4 of its atom's shortest bond.", "In our tests on five chlorides and bromides, the gap in r²SCAN with a U was up to 1.5 eV too narrow."], "caution": "Some of these results are doubtful; see the notes after them.", "values": {"magnetic_order": "antiferromagnetic", "kind_of_order_is_decided_in_this_method": true, "net_moment_μB_per_formula_unit": 0.0, "site_moments_μB": {"V": [2.59, -2.59]}, "list_of_orders": [{"order": "the ground state's order (spins opposed in 2/3 of the V–V pairs at 7.64 Å and 2/3 at 7.66 Å)", "energy_meV_per_magnetic_atom": -1.2}, {"order": "spins opposed in 2/3 of the V–V pairs at 7.64 Å and 1/3 at 7.66 Å", "energy_meV_per_magnetic_atom": -1.1}, {"order": "spins opposed in none of the V–V pairs at 7.64 Å and all at 7.66 Å", "energy_meV_per_magnetic_atom": -0.3}, {"order": "parallel spins", "energy_meV_per_magnetic_atom": 0}]}, "structure": {"cell": {"a": 7.638, "c": 18.792}, "sites": [["Mg", "9d", 0.5, 0, 0.5], ["V", "3b", 0, 0, 0.5], ["Br", "6c", 0, 0, 0.2465], ["Br", "18h", 0.1658, 0.8342, 0.5796]], "relaxed_in": "r²SCAN+U+rVV10 (U = 1 eV on V)", "starting_structure": "a calculated one from the Alexandria database"}, "ground_state": {"method": "r²SCAN+U+rVV10", "program": "dft", "energy_above_hull_meV_per_atom": 0}, "notes_on_the_results": {"notes": ["By their coarse meshes of k-points, the list's energies can be several meV off.", "Spins are opposed in 2/3 of the V–V pairs at 7.64 Å and in 2/3 at 7.66 Å. The spins form alternating (012) layers, 5.4 Å apart. With its spins parallel, the net moment is 3.00 μB per formula unit, which counts the spin outside the spheres too. The spins lie 7.6 Å or more apart and hardly couple, so they would be paramagnetic at all but the lowest temperatures.", "This is the lowest state found from nine collinear starts. The list's distances and energies, per V, are from rougher runs with fewer k-points, on the structure relaxed from parallel spins. With the full k-points, and relaxed only where that promised a gain, this state lies 1.2 meV per V below parallel spins. Relaxing this order promised next to no gain, so its structure is the one to which the parallel start relaxed. The list leaves out the state without moments, which lies at +3022."]}}